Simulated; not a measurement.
{"formula": "Ba4CaMn2MoO12", "space_group": "R3m", "property": "effective masses", "method": {"name": "r²SCAN+U without spin–orbit coupling or phonons, as the bare bands' conductivity masses, averaged over each edge's carriers at 300 K", "program": "The DFT code and BoltzTraP2 26.3.1"}, "notes": ["A carrier's mass is the harmonic mean over directions.", "The distance to the next band is the least at one k-point, among the states within 0.1 eV of the edge.", "The masses are averaged over magnetic domains.", "The moments are held in their order, which a real crystal may have lost at 300 K. Another order, even of nearly the same energy, can halve or double a heavy mass.", "Values are capped at 50 mₑ. A heavier mass is only rough, and the interpolation's noise can make it far too light.", "These masses can depend strongly on the U, and with the same U two codes differed by a quarter in one of our tests. Real carriers in such a crystal may hop as small polarons, which are left out.", "The remaining notes are on the crystal's structure and ground state.", "In our tests on oxides, the gap in r²SCAN with a U missed measured ones by 0.5 eV on average, and was about as often too wide as too narrow.", "r²SCAN+U can choose the wrong magnetic order, or give one to a crystal that really has none."], "caution": "Some of these results are doubtful; see the notes after them.", "values": {"electron_mass_mₑ": 8.3, "electron_masses_by_direction_mₑ": {"in the ab plane": 5.9, "along c": 48}, "electron_density_of_states_mass_mₑ": 10, "effective_density_of_conduction_states_at_300_K_per_cm3": 8.2e+20, "distance_to_the_next_conduction_band_of_its_spin_eV": 0.01, "hole_mass_mₑ": 6.4, "hole_masses_by_direction_mₑ": {"in the ab plane": 4.4, "along c": "over 50"}, "hole_density_of_states_mass_mₑ": 5.1, "effective_density_of_valence_states_at_300_K_per_cm3": 2.9e+20, "distance_to_the_next_valence_band_of_its_spin_eV": 0.01}, "structure": {"cell": {"a": 5.85, "c": 29.124}, "sites": [["Ba", "3a", 0, 0, 0], ["Ba", "3a", 0, 0, 0.1431], ["Ba", "3a", 0, 0, 0.4052], ["Ba", "3a", 0, 0, 0.5727], ["Ca", "3a", 0, 0, 0.2801], ["Mn", "3a", 0, 0, 0.6873], ["Mn", "3a", 0, 0, 0.7736], ["Mo", "3a", 0, 0, 0.8651], ["O", "9b", 0.1469, 0.8531, 0.7344], ["O", "9b", 0.1581, 0.8419, 0.8947], ["O", "9b", 0.182, 0.818, 0.32], ["O", "9b", 0.1882, 0.8118, 0.4832]], "relaxed_in": "r²SCAN+U (U = 1.7 eV on Mn and 2.7 eV on Mo)", "starting_structure": "a calculated one from the Materials Project"}, "ground_state": {"method": "r²SCAN+U", "program": "dft", "energy_above_hull_meV_per_atom": 11, "magnetic_order": "antiferromagnetic"}, "notes_on_the_results": {"notes": ["Holes: 4.40 mₑ in the ab plane and 58 along c, with a harmonic mean of 6.35. Their density-of-states mass, with all bands and valleys, is 5.14 mₑ. At the edge's own wavevector, the next band of its spin lies 0.15 eV lower. Among the states within 0.1 eV of the edge, that vertical distance falls to about 0.01 eV.", "The magnetic cell is twice as large as the crystal's primitive cell. That folds the bands, so the next band can be the same one, brought from another wavevector."], "on_the_method": {"known_error": "We have no test on magnets or on bands as narrow as its electrons' and holes', whose masses depend strongly on the functional and the U, and whose real carriers often hop as small polarons."}}, "run_times": {"this_property": ["r²SCAN+U single point with band energies, 7 runs (40 atoms, 100 k-points, spin-polarised): from 58 s (bands at 1 k-point) to 5.1 min (bands at 160 k-points) on 16 vCPUs (AMD EPYC), summing to 27 min.", "BoltzTraP2, band interpolation and Boltzmann transport (40 atoms, 30 bands, 203 irreducible k-points): 9 s on 4 vCPUs (Intel Xeon).", "Together these used 7.2 vCPU-hours."]}}